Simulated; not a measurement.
{"formula": "LiMn3S4F2", "space_group": "P-3m1", "property": "Bader charges", "method": {"name": "r²SCAN+rVV10, with Bader's analysis of the density", "program": "our DFT code", "known_error": "In our tests on over 100 crystals, our DFT code's and VASP's mean charges of an element differed by 0.01 e in the median, and by about 0.3 e at most, in perchlorates, where our DFT code's match a calculation with all the electrons."}, "notes": ["Sites are numbered by element in the order of the structure's list, and are given only where an element's atoms differ by 0.05 e or more.", "A Bader charge is not an oxidation state: in a salt it's usually smaller, and in an alloy it also counts how the atoms share the space.", "Our own script averages the atoms' charges, and gives any maximum of the density on a bond between two like atoms of a non-metal or metalloid to those atoms.", "Electrons between the atoms, as in an electride, count as an atom's unless the density has a maximum there.", "The remaining notes are on the crystal's structure and ground state.", "Without a U, r²SCAN+rVV10 can turn an insulating sulfide or selenide with moments into a metal, as r²SCAN did GaV₄S₈ in our tests, though most such metals had no gap in HSE06 either.", "r²SCAN+rVV10 can give a metal moments that are too large, or that the real one lacks, and can choose the wrong order."], "caution": "The crystal's structure or ground state is in some doubt; see the notes after the results.", "structure": {"cell": {"a": 3.396, "c": 15.837}, "sites": [["Li", "1a", 0, 0, 0], ["Mn", "1b", 0, 0, 0.5], ["Mn", "2c", 0, 0, 0.197], ["S", "2d", "1/3", "2/3", 0.1055], ["S", "2d", "1/3", "2/3", 0.4185], ["F", "2d", "1/3", "2/3", 0.7438]], "relaxed_in": "r²SCAN+rVV10", "starting_structure": "a calculated one, made by putting other elements into a structure from the Materials Project or the Crystallography Open Database and relaxing it with the learned potential PET-OMat"}, "values": {"mean_charges_e": {"Li": 0.89, "Mn": 1.44, "S": -0.9, "F": -0.82}, "charges_of_unlike_sites_e": {"Mn1": 1.35, "Mn2": 1.49, "S1": -1.12, "S2": -0.67}, "mean_basin_volumes_Å3": {"Li": 3.5, "Mn": 10.0, "S": 24.1, "F": 14.1}}, "ground_state": {"method": "r²SCAN+rVV10", "program": "our DFT code", "energy_above_hull_meV_per_atom": 176, "magnetic_order": "ferromagnetic", "kind_of_order_is_decided_in_this_method": false}, "notes_on_the_results": {"notes": ["The remaining notes are on the crystal's structure and ground state.", "The crystal's relaxation moved far from the starting structure.", "The magnetic order is undecided, since the lowest states are too close to rank with confidence.", "The Mn ions lie on a symmetry axis and, by a rough count from the net moment, may have their d level partly filled, and no run started from a Jahn–Teller distortion that alternates from ion to ion. So r²SCAN+rVV10 could have missed a gap that needs such a distortion, or an order of the orbitals or charges."]}, "run_times": {"this_property": ["Our DFT code, r²SCAN+rVV10 single point with Bader charges (10 atoms, 900 k-points, spin-polarised): 31 s on 16 vCPUs (AMD EPYC)."]}}